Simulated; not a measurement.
{"formula": "BaPtS6", "space_group": "P-1", "property": "band gap", "method": {"name": "HSE06, without phonons or spin–orbit coupling, but for the values that name the coupling", "program": "dft", "known_error": "In our tests on nine compounds of Pd, Pt or Ir without moments, none an oxide, fluoride or chloride, HSE06 missed the measured gap by 0.3 eV on average, either way."}, "notes": ["HSE06's band edges were sought on its k-mesh, at points where the ground state's bands lie at or near their edges, and where its own levels pointed to a narrower gap. So a place that symmetry doesn't fix is usually taken from those bands, and is only rough.", "The change that spin–orbit coupling makes to the gap is from HSE06 made self-consistent with it.", "Coordinates of k are in the reciprocal axes of the conventional cell."], "caution": "The crystal's structure or ground state is in some doubt; see the notes after the results.", "values": {"band_gap_eV": 2.31, "gap_type": "indirect", "valence_top_at": "near k = (0.41, 0.34, −0.47)", "conduction_bottom_at": "near k = (0.3, −0.26, 0.19)", "least_direct_gap_eV": 2.41, "least_direct_gap_at": "near k = (0.14, 0.21, −0.52)", "band_gap_with_spin_orbit_eV": 2.29, "least_direct_gap_with_spin_orbit_eV": 2.4}, "structure": {"cell": {"a": 5.566, "b": 5.915, "c": 7.54, "alpha": 107.57, "beta": 92.99, "gamma": 98.62}, "sites": [["Ba", "1a", 0, 0, 0], ["Pt", "1e", 0.5, 0.5, 0], ["S", "2i", 0.1267, 0.5593, 0.1222], ["S", "2i", 0.3304, 0.5397, 0.5507], ["S", "2i", 0.448, 0.7503, 0.8179]], "relaxed_in": "r²SCAN+rVV10", "starting_structure": "a calculated one from the Alexandria database"}, "ground_state": {"method": "r²SCAN+rVV10", "program": "dft", "energy_above_hull_meV_per_atom": 171, "band_gap_eV": 1.58, "band_gap_with_spin_orbit_eV": 1.59, "magnetic_order": "none"}, "notes_on_the_results": {"notes": ["The remaining notes are on the crystal's structure and ground state.", "Started from a learned potential's guess instead, DFT relaxes the crystal into another form, with space group P-1 and 26.86 Å³ per atom, which is 18 meV per atom lower, and which the energy above the hull doesn't count."]}, "run_times": {"this_property": ["HSE06 single point with band energies, 2 runs (8 atoms): 9 s (18 k-points, bands at 4 k-points) and 13 s (45 k-points, bands at 13 k-points) on 16 vCPUs (AMD EPYC).", "HSE06+SOC single point with band energies (8 atoms, 18 k-points, bands at 4 k-points): 43 s on 16 vCPUs (AMD EPYC).", "Together these used 17 vCPU-minutes."]}}